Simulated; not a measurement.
{"formula": "NH6AsO4", "space_group": "I-42d", "property": "relaxed structure and ground state", "method": {"name": "optB86b-vdW", "program": "VASP 6.6.1", "in_general": "The crystal is relaxed with density functional theory in VASP, a plane-wave PAW code, using optB86b-vdW, a nonlocal van der Waals functional, with spin. DFT starts from a learned potential's guess (PET-MAD or PET-OMat) where that lies near the starting structure, and from the starting structure too where the guess goes far. A few collinear magnetic orders are tried wherever a moment survives, and the relaxation keeps the starting symmetry unless such an order lowers it. All this is at 0 K, for perfectly ordered crystals, without zero-point energy, spin–orbit coupling or a Hubbard U. VASP gives the energies, forces and stresses, and our own optimiser moves the atoms and the cell, with the stress corrected for the finite cutoff.", "caveats": ["In the real crystal, the H of each of the shortest hydrogen bonds lies in one of two places at random. Here it lies midway between them."]}, "values": {"volume_Å3_per_atom": 9.36, "density_g_per_cm3": 2.35, "formation_energy_eV_per_atom": -0.92, "band_gap_eV": 4.34, "least_direct_gap_eV": 4.41, "magnetic_order": "none"}, "structure": {"cell": {"a": 7.617, "c": 7.746}, "sites": [["N", "4a", 0, 0, 0], ["H", "8d", 0.3436, 0.25, 0.125], ["H", "16e", 0.0189, 0.6115, 0.3257], ["As", "4b", 0, 0, 0.5], ["O", "16e", 0.0908, 0.662, 0.8734]], "relaxed_in": "optB86b-vdW", "starting_structure": "a calculated one from the Materials Project", "before_relaxation": {"space_group": "I-42d", "cell": {"a": 7.633, "c": 8.01}, "sites": [["N", "4a", 0, 0, 0], ["H", "8d", 0.3428, 0.25, 0.125], ["H", "16e", 0.0155, 0.6114, 0.323], ["As", "4b", 0, 0, 0.5], ["O", "16e", 0.0913, 0.6644, 0.8693]]}}, "notes_on_the_results": {"notes": ["Relaxed NH₆AsO₄: space group I-42d, 24 atoms in the primitive cell, 9.36 Å³ per atom, 2.35 g/cm³", "Neighbours: N has 4 H at 1.04 Å. H1 has 2 O at 1.21 Å (176° apart). H2 has 1 N at 1.04 Å, and faces 1 O at 1.85 Å (N–H···O 157°). As has 4 O at 1.71 Å [AsO₄ tetrahedron]. O has 1 H at 1.21 Å and 1 As at 1.71 Å.", "Formation energy: −0.920 eV per atom, from N₂ molecules, H₂ molecules, grey As (space group R-3m) and O₂ molecules.", "Magnetism: no moments survive from a start with parallel spins.", "Band gap (optB86b-vdW): 4.34 eV, indirect, from a point near k = (0.4, 0.4, 0) to Γ. The least direct gap is 4.41 eV, at Γ. Here k is in the reciprocal axes of the conventional cell."]}, "run_times": {"this_calculation": ["VASP, optB86b-vdW single point (24 atoms, 3×3×3 k-mesh, spin-polarised, light settings): 36 s on 32 vCPUs (Intel Xeon).", "The learned potential PET-OMat, finite-difference Hessian to precondition DFT's relaxation, 2 runs (24 atoms): 11 to 13 s each on 4 vCPUs (Intel Xeon).", "VASP, optB86b-vdW relaxation, 2 runs (24 atoms): 67 s (5×5×5 k-mesh, 3 steps) and 77 s (3×3×3 k-mesh, 4 steps) on 32 vCPUs (AMD EPYC).", "VASP, optB86b-vdW single point with band energies (24 atoms, 45 k-points, bands at 51 k-points): 71 s on 32 vCPUs (Intel Xeon).", "Together these used 2.3 vCPU-hours."]}}